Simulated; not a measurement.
{"fragment": "CH3CH(CH)OH", "formula": "C3H6O", "face": "Rh(111)", "about": "Part of a network of reactions for the thermal atomic layer deposition of Rh on itself. The slab was cut from the crystal at rev-vdW-DF2's lattice (a = 3.811 Å), and is 6.6 Å thick, with its lowest 50% of atoms held. In rev-vdW-DF2's tests of this slab with Cl, CO and an adatom, a finer k-mesh than the energies' moved an energy of adsorption by up to 0.01 eV (0.6%), a wider cell (where the site was the same) by 0.04 eV (2.1%), and more held layers by 0.06 eV (3.0%), where the percentages are of those energies' mean size. The clean slab has no moment in rev-vdW-DF2, but r²SCAN+rVV10 has a magnetic state that is 3 meV an atom lower, which isn't used.", "method": "Plane-wave PAW DFT. rev-vdW-DF2 made the structures and vibrations, from starts that learned potentials proposed, and r²SCAN+rVV10, optB88-vdW and RPBE are single points on those structures. optB88-vdW is close kin to rev-vdW-DF2, so their agreement shows little, and RPBE has no dispersion, so it binds large fragments too weakly. A star marks what is adsorbed. Each fragment is alone in its cell on a clean face, where a film that grows is crowded and rough. Energies are electronic, with no zero-point energy unless they say so. The slab is Rh64, with its lowest 32 atoms held, in a cell of 1.01 nm² by 25 Å, with a dipole correction. Its k-mesh is 2×2 shifted for structures and 3×3 shifted for energies, which are extrapolated from a Gaussian smearing of 0.2 eV. Each energy had a search for lower electronic states. rev-vdW-DF2's also tested for a magnet, and the other methods have spin only where it found one. Free molecules and solids were relaxed in rev-vdW-DF2 too, in cells and meshes of their own, and each method has one cutoff for them and the slab. Atoms count as bonded within 1.22 times the sum of their covalent radii plus 0.1 Å, and hollows of different stacking aren't told apart. Wavenumbers are with the slab held still, so by the reduced mass the stretch of a bond to one of its atoms is too low, by up to about half where that atom is much the lighter.", "search": "The learned potential PET-MAD relaxed 112 starts, which were made by docking it at random sites. It then tried 64 changes to the lowest. Another learned potential relaxed 144 more starts. DFT relaxed 5 of the proposed structures.", "known_errors": ["Against 9 binding energies of H, O and small molecules on Ru, Rh and Ir, derived from measurements, the mean absolute error was 0.33 eV (29% of the mean size) in rev-vdW-DF2, 0.49 (43%) in r²SCAN+rVV10, 0.33 (29%) in optB88-vdW and 0.29 (25%) in RPBE. In rev-vdW-DF2, all of them were too strong. RPBE's error is mostly that of NH₃ and two alkanes, which it binds too weakly or not at all. In rev-vdW-DF2, 7 differences between them of over 0.2 eV (0.61 on average) were 25% off, and 100% had the right sign. So rev-vdW-DF2 missed our pass mark (0.2 eV and 25%, with differences under 50% off and 85% right in sign). Trends between faces are barely tested. No measured case had a halogen, a precursor or a large ligand, or was on Mo or a compound.", "A random 75 early fragments were searched again, about three times as hard and from another seed. In rev-vdW-DF2 that found a state over 0.1 eV lower (3% of a mean formation energy) in 6 of them, by at most 0.8 eV. The larger ones among them had had about 50 to 65 starts on PET-MAD, where later ones have 112."], "first_starts_that_became_something_else_on_PET-MAD": {"CH3CH(C)OH* + H*": 6, "CH3C(CH2)OH*": 2, "cyclo[CH(CH3)CHOH]*": 1, "CH3C(CH)OH* + H*": 1}, "formation_energy_eV": {"reaction": "3 CH4(g) + H2O(g) → CH3CH(CH)OH* + 4 H2(g)", "rev-vdW-DF2": 2.14, "r²SCAN+rVV10": 2.23, "optB88-vdW": 2.13, "RPBE": 3.67, "range": "1.54 eV, 61% of their mean size (0.10 eV without RPBE)", "signs": "agree"}, "in_rev-vdW-DF2": {"bonded": "C to 2 Rh; O to 1 Rh", "bonds_to_the_slab_Å": {"C1–Rh(s)": [2.04, 2.05], "O9–Rh(s)": [2.23]}, "own_bonds_Å": {"C1–C3": 1.51, "C3–C5": 1.52, "C3–O9": 1.47}, "bader_charge_e": -0.18, "bader_charges_e": {"C1": -0.26, "C3": 0.43, "C5": 0.03, "O9": -1.01}, "work_function_eV": {"clean": 5.43, "with_it": 4.64}, "d_band_centre_of_the_bonded_atoms_when_clean_eV": -1.77, "largest_move_of_a_slab_atom_Å": 0.1, "wavenumbers_cm-1": "69 87 102 214 233 247 382 429 495 531 583 720 785 895 957 1005 1075 1167 1206 1242 1317 1351 1425 1427 2763 2903 2937 3010 3029 3474", "poses_and_their_eV_above_it_on_the_structures_mesh": [["C to 2 Rh; O to 1 Rh", 0.0], ["C to 2 Rh; H to 1 Rh", 0.23]], "structure_Å": "C1 0.00 0.00 1.62; H2 -0.87 0.52 2.09; C3 0.89 -0.48 2.75; H4 0.29 -1.09 3.45; C5 1.57 0.65 3.50; H6 2.26 1.19 2.82; H7 2.15 0.26 4.35; H8 0.82 1.37 3.86; O9 1.97 -1.36 2.26; H10 1.63 -2.29 2.26; Rh(s) -0.49 -1.27 0.10; Rh(s) 0.85 1.06 0.08; Rh(s) 2.26 -1.29 0.05"}, "doubts": ["Some of these results are doubtful; see the notes after them."], "notes_on_the_results": {"doubts": ["In DFT 2 of its 5 starts didn't stay whole, and the lowest of those became CH3CH(C)OH* + H*, so this minimum may be a high and short-lived one, whose energy is no guide to how strongly the face binds it."]}, "run_times": ["a search for a fragment's poses with the learned potential PET-MAD (74 atoms): 555 s on 16 vCPUs (AMD EPYC).", "relaxations with a learned potential, and not DFT (74 atoms): 13 s on one shared H100.", "rev-vdW-DF2 relaxation of a slab, 6 runs (64 to 74 atoms): 27 to 453 s each on 16 vCPUs (AMD EPYC).", "rev-vdW-DF2 single point on a slab, with a search for lower electronic states, 3 runs (64 to 74 atoms): 18 to 421 s each on 16 vCPUs (AMD EPYC).", "r²SCAN+rVV10 single point on a slab, with a search for lower electronic states, 2 runs (64 to 74 atoms): 101 to 254 s each on 16 vCPUs (AMD EPYC).", "optB88-vdW single point on a slab, with a search for lower electronic states, 2 runs (64 to 74 atoms): 40 to 71 s each on 16 vCPUs (AMD EPYC).", "RPBE single point on a slab, with a search for lower electronic states, 2 runs (64 to 74 atoms): 29 to 72 s each on 16 vCPUs (AMD EPYC).", "rev-vdW-DF2 force constants of an adsorbate by finite differences in the DFT code, 2 runs (74 atoms): 651 to 667 s each on 16 vCPUs (AMD EPYC)."]}